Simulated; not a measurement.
{"formula": "Mo10Si5P", "space_group": "I422", "property": "electric field gradients and quadrupole couplings", "method": {"name": "r²SCAN", "program": "dft", "known_error": "In our tests on 74 crystals, 83 quadrupole couplings of various elements lay typically 10% from the measured ones, and within 25% four times in five, though small ones can be far off."}, "notes": ["The gradients are for atoms at rest. Vzz is the tensor's principal value of largest size. A coupling is the size of eQVzz/h, for the isotope's tabulated quadrupole moment Q (Stone, IAEA, INDC(NDS)-0833, 2021). A site's number counts its element's sites in the structure's order."], "structure": {"cell": {"a": 9.617, "c": 4.886}, "sites": [["Mo", "4c", 0, 0.5, 0], ["Mo", "16k", 0.0764, 0.2223, 0.2524], ["Si", "2a", 0, 0, 0], ["Si", "8j", 0.1671, 0.6671, 0.25], ["P", "2b", 0, 0, 0.5]], "relaxed_in": "r²SCAN", "starting_structure": "a calculated one from the Materials Project"}, "values": {"sites": {"Mo1": {"Vzz_1e21_V_per_m2": 1.67, "asymmetry": 0.22, "Vzz_axis": "along c (towards a neighbouring Mo)", "isotope": "95Mo", "quadrupole_coupling_size_MHz": 0.888, "highest_NQR_line_MHz": 0.264}, "Mo2": {"Vzz_1e21_V_per_m2": 5.71, "asymmetry": 0.61, "Vzz_axis": "at 88° to its shortest bond (to Si)", "isotope": "95Mo", "quadrupole_coupling_size_MHz": 3.04, "highest_NQR_line_MHz": 0.857}, "Si1": {"Vzz_1e21_V_per_m2": 5.4, "asymmetry": 0.0}, "Si2": {"Vzz_1e21_V_per_m2": 3.87, "asymmetry": 0.4}, "P": {"Vzz_1e21_V_per_m2": 4.99, "asymmetry": 0.0}}}, "ground_state": {"method": "r²SCAN", "program": "dft", "energy_above_hull_meV_per_atom": 44, "magnetic_order": "none"}, "notes_on_the_results": {"notes": ["By Löwdin's projections, Mo1's d orbitals hold 5.40 electrons, and dxy + dx²−y² − (dxz + dyz)/2 − dz² is +0.06, with z along the axis of Vzz; Mo2's d orbitals hold 5.44 electrons, and dxy + dx²−y² − (dxz + dyz)/2 − dz² is +0.15, with z along the axis of Vzz. These counts move charge from anions to cations, so they compare only between sites with like neighbours, and to about 0.03 electron. A positive imbalance makes Vzz more positive, but uneven p orbitals, which aren't counted, often outweigh it.", "At Si1, Si2 and P, a coarser mesh of k-points may change the gradient by up to a quarter, or by 0.04 × 10²¹ V/m² where it is small."]}, "run_times": {"this_property": ["r²SCAN single point with electric field gradients (16 atoms, 1,029 k-points): 17 s on 16 vCPUs (AMD EPYC).", "r²SCAN single point with electric field gradients (16 atoms, 375 k-points): 36 s on 4 vCPUs (AMD EPYC).", "r²SCAN single point (16 atoms, 375 k-points): 46 s on 4 vCPUs (AMD EPYC).", "Together these used 10 vCPU-minutes."]}}